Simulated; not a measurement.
{"formula": "Ba2AgNpS5", "space_group": "Cmc2_1", "property": "magnetic ground state among collinear orders", "method": {"name": "r²SCAN+rVV10", "program": "dft", "known_error": "On compounds of Ce, Yb and the actinides in our tests, it told rightly whether a magnet has a net moment or is an antiferromagnet in 29 of 41, and gave moments to 30 of 43 that have no magnetic order."}, "notes": ["The moments are spins alone, and a site's is that within a sphere whose radius is about 0.4 of its atom's shortest bond.", "A label such as S2 counts that element's sites, in the structure's order.", "The values with spin–orbit coupling rest on a further run, with no atom moved and the spins started along c. All the others leave it out. A small change in an actinide's spin doesn't show that the coupling matters little.", "A partly filled 5f shell has several states in r²SCAN, and a calculation can end in one that is up to 0.1 eV per atom above the lowest, with another gap and another ranking of the magnetic orders.", "The moments on neptunium are the spins alone, without the orbital moment, which opposes the spin and is usually as large or larger. The real moments on neptunium, and their order, may be quite different, or they may vanish.", "r²SCAN puts the filled 5f levels of neptunium too high and the empty ones too low, so the real gap may be much wider than r²SCAN's.", "With spin–orbit coupling a gap in r²SCAN+rVV10 is usually too narrow, so it needn't be nearer the real one than the gap without."], "caution": "Some of these results are doubtful; see the notes after them.", "values": {"magnetic_order": "antiferromagnetic", "kind_of_order_is_decided_in_this_method": true, "net_moment_μB_per_formula_unit": 0.0, "site_moments_μB": {"Ag": [0.06, -0.06], "Np": [2.47, -2.47], "S2": [0.13, -0.13], "S3": [0.08, -0.08], "S4": [0.08, -0.08], "S5": [0.19, -0.19]}, "with_spin_orbit": {"sizes_of_spin_moments_μB": {"Np": 2.25, "S": {"from": 0.01, "to": 0.16}}}, "without_it_on_the_same_k_points": {"sizes_of_spin_moments_μB": {"Np": 2.47, "S": {"from": 0.01, "to": 0.19}}}, "list_of_orders": [{"order": "the ground state's order (spins opposed in none of the Np–Np pairs at 4.15 Å, all at 6.90 Å and none at 9.11 Å)", "energy_meV_per_magnetic_atom": -3.4}, {"order": "spins opposed in none of the Np–Np pairs at 4.15 Å, half at 6.90 Å and none at 9.11 Å", "energy_meV_per_magnetic_atom": -1.8}, {"order": "spins opposed in none of the Np–Np pairs at 4.15 Å, none at 6.90 Å and all at 9.11 Å", "energy_meV_per_magnetic_atom": -1.7}, {"order": "spins opposed in none of the Np–Np pairs at 4.15 Å, half at 6.90 Å and all at 9.11 Å", "energy_meV_per_magnetic_atom": -1.0}, {"order": "parallel spins", "energy_meV_per_magnetic_atom": 0}, {"order": "spins opposed in all of the Np–Np pairs at 4.15 Å, half at 6.90 Å and half at 9.11 Å", "energy_meV_per_magnetic_atom": 22}]}, "structure": {"cell": {"a": 4.147, "b": 17.751, "c": 12.733}, "sites": [["Ag", "4a", 0, 0.0576, 0], ["Ba", "4a", 0, 0.3774, 0.1237], ["Ba", "4a", 0, 0.3892, 0.7465], ["Np", "4a", 0, 0.2973, 0.4221], ["S", "4a", 0, 0.0034, 0.6725], ["S", "4a", 0, 0.1534, 0.4329], ["S", "4a", 0, 0.1988, 0.0624], ["S", "4a", 0, 0.2105, 0.7857], ["S", "4a", 0, 0.4373, 0.3895]], "relaxed_in": "r²SCAN+rVV10", "starting_structure": "a calculated one from the Alexandria database"}, "ground_state": {"method": "r²SCAN+rVV10", "program": "dft", "energy_above_hull_meV_per_atom": 64}, "notes_on_the_results": {"notes": ["By their coarse meshes of k-points, the list's energies can be several meV off.", "Spins are parallel out to 4.15 Å, and opposed in all of the Np–Np pairs at 6.90 Å and in none at 8.29 Å. The spins form alternating (001) layers, 6.4 Å apart.", "This is the lowest state found from eight collinear starts. The list's distances and energies, per Np, are from rougher runs with fewer k-points, on the structure relaxed from parallel spins. With the full k-points, and relaxed only where that promised a gain, this state lies 3.4 meV per Np below parallel spins. Relaxing this order promised next to no gain, so its structure is the one to which the parallel start relaxed. The list leaves out further states, from −0.4 up."]}}